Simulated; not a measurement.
{"formula": "Cu3TiTe2Se2", "space_group": "Cmm2", "property": "relaxed structure and formation energy", "method": {"name": "r²SCAN", "program": "dft", "known_error": "On compounds other than oxides and halides in our tests, it missed measured formation enthalpies by 0.06 eV per atom and volumes by 1.6% on average. Its competing phases and elements may have used one too. Put on one zero, their energies agreed within 0.13 meV per atom in nine of ten, but about one magnetic run in fifty ended in another state."}, "notes": ["A learned potential took the relaxation's first steps, and DFT finished it. No distortion of lower symmetry was looked for, except any that an order of spins or orbitals brings, so the crystal may be unstable against one.", "The values with spin–orbit coupling rest on a further run, with no atom moved. All the others leave it out.", "The hull is built from a list of measured and predicted phases of these elements, in the same method. Most of those were relaxed by a learned potential and then loosely by DFT, which in a few left the potential's cell as it was.", "In our tests the cohesive energies of 22 transition metals missed by 0.4 eV per atom on average, and a compound carries its elements' errors in proportion.", "The states at the Fermi level are averaged over about 0.1 eV.", "A label such as Cu1 counts that element's sites, in the structure's order.", "Our list of phases has no other structure of this formula, so none was compared."], "values": {"formation_energy_eV_per_atom": -0.521, "energy_above_hull_meV_per_atom": 18, "cohesive_energy_eV_per_atom": 3.77, "band_gap_eV": 0.0, "states_at_fermi_level_per_eV_per_atom": 0.71, "unenhanced_sommerfeld_coefficient_mJ_per_K2_per_mol_of_atoms": 1.68, "density_g_per_cm3": 5.62, "volume_Å3_per_atom": 24.05, "magnetic_order": "none", "formation_energy_with_spin_orbit_eV_per_atom": -0.518, "band_gap_with_spin_orbit_eV": 0.0, "states_at_fermi_level_with_spin_orbit_per_eV_per_atom": 0.67, "dimensions_of_bonding": 3, "is_polar": true, "nearest_neighbours_Å": {"Ti–Se": 2.41, "Cu–Se": 2.43, "Cu–Te": 2.58}, "neighbours": {"Cu1": "2 Se at 2.43 Å, 2 Te at 2.58 Å and 2 Ti at 2.90 and 2.93 Å [CuSe₂Te₂ tetrahedron, angles 106 to 114°]", "Cu2": "2 Se at 2.44 Å, 2 Te at 2.59 Å and 2 Ti at 2.87 Å [CuSe₂Te₂ tetrahedron, angles 101 to 115°]", "Ti": "2 Se at 2.41 Å, 2 Te at 2.64 Å and 6 Cu (4 at 2.87, 1 at 2.90 and 1 at 2.93 Å) [TiSe₂Te₂ tetrahedron]", "Te": "3 Cu (1 at 2.58 and 2 at 2.59 Å) and 1 Ti at 2.64 Å", "Se": "1 Ti at 2.41 Å and 3 Cu (1 at 2.43 and 2 at 2.44 Å)"}, "shortest_distances_of_other_pairs_Å": {"Cu–Cu": 3.99}, "lowest_mixture_of_other_formulas": [{"formula": "Cu7Te4", "space_group": "P-3m1", "share_of_atoms": 0.458, "formation_energy_eV_per_atom": -0.081, "structure_is_from": "OQMD"}, {"formula": "TiSe2", "space_group": "P-3m1", "share_of_atoms": 0.375, "formation_energy_eV_per_atom": -1.297, "structure_is_from": "the Materials Project"}, {"formula": "CuTe", "space_group": "C2/m", "share_of_atoms": 0.167, "formation_energy_eV_per_atom": -0.091, "structure_is_from": "our own calculations"}], "energy_above_that_mixture_meV_per_atom": 18}, "structure": {"cell": {"a": 8.253, "b": 7.988, "c": 5.836}, "sites": [["Cu", "2a", 0, 0, 0], ["Cu", "4c", 0.25, 0.25, 0.476], ["Ti", "2a", 0, 0, 0.4974], ["Te", "4d", 0.2614, 0, 0.7585], ["Se", "4e", 0, 0.242, 0.2518]], "relaxed_in": "r²SCAN", "before_relaxation": {"source": "a guess, made by putting other elements into another crystal's structure, and relaxing or resizing it with learned potentials", "space_group": "Cmm2", "cell": {"a": 8.176, "b": 8.212, "c": 5.809}, "sites": [["Cu", "2a", 0, 0, 0], ["Cu", "4c", 0.25, 0.25, 0.4756], ["Ti", "2a", 0, 0, 0.492], ["Te", "4d", 0.2631, 0, 0.7514], ["Se", "4e", 0, 0.2389, 0.249]]}}, "notes_on_the_results": {"notes": ["Through its 2 Te and 2 Se, each Cu shares edges with 2 Ti, and corners with 8 Cu (Cu–Se/Te–Cu 101 to 115°). Through its 2 Te and 2 Se, Ti shares edges with 6 Cu.", "The formation energy is relative to fcc Cu, ω-Ti (lower in r²SCAN than its usual form), trigonal Te and trigonal Se.", "The CuTe in the mixture lies 12 meV per atom below a measured form, which is in space group Pmmn (COD 1526237).", "The relaxed crystal is itself among the listed phases, one built by analogy with a form of Cu₃VTe₂Se₂.", "No lower state came from starting with parallel or opposed spins."]}, "run_times": {"relaxation_and_ground_state": ["The learned potential PET-MAD, first guess at the structure, which DFT may not use (8 atoms): 9 s on 4 vCPUs (Intel Xeon).", "r²SCAN single point, 9 runs (8 atoms): from 13 s (180 k-points, light settings) to 44 s (180 k-points, spin-polarised, light settings) on 4 vCPUs (AMD EPYC), summing to 4.5 min.", "r²SCAN single point, 3 runs (16 atoms, spin-polarised, light settings): from 25 s (100 k-points) to 30 s (90 k-points) on 16 vCPUs (AMD EPYC), summing to 83 s.", "r²SCAN relaxation, 2 runs (8 atoms): 17 s (200 k-points, 5 steps) and 31 s (432 k-points, 6 steps) on 16 vCPUs (AMD EPYC).", "r²SCAN single point with band energies (8 atoms, 240 k-points, bands at 197 k-points): 17 s on 16 vCPUs (AMD EPYC).", "r²SCAN single point with density of states (8 atoms, 108 k-points, 864-point k-mesh for the density of states): 11 s on 16 vCPUs (AMD EPYC).", "r²SCAN+SOC single point with density of states (8 atoms, 108 k-points, 864-point k-mesh for the density of states): 39 s on 16 vCPUs (AMD EPYC).", "Together these used 71 vCPU-minutes."]}}